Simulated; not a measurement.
{"formula": "Cs4OsO4", "space_group": "I4/m", "property": "Bader charges", "method": {"name": "r²SCAN, with Bader's analysis of the density", "program": "our DFT code", "known_error": "In our tests on over 100 crystals, our DFT code's and VASP's mean charges of an element differed by 0.01 e in the median, and by about 0.3 e at most, in perchlorates, where our DFT code's match a calculation with all the electrons."}, "notes": ["A Bader charge is not an oxidation state: in a salt it's usually smaller, and in an alloy it also counts how the atoms share the space.", "Our own script averages the atoms' charges, and gives any maximum of the density on a bond between two like atoms of a non-metal or metalloid to those atoms.", "The values leave out spin–orbit coupling.", "The remaining notes are on the crystal's structure and ground state.", "With spin–orbit coupling a gap in r²SCAN is usually too narrow, so it needn't be nearer the real one than the gap without.", "The magnetic orders were compared without spin–orbit coupling, which is strong on Os, and can change which is lowest.", "r²SCAN can choose the wrong magnetic order, or give one to a crystal that really has none."], "caution": "The crystal's structure or ground state is in some doubt; see the notes after the results.", "structure": {"cell": {"a": 8.636, "c": 5.962}, "sites": [["Cs", "8h", 0.2047, 0.3941, 0], ["Os", "2a", 0, 0, 0], ["O", "8h", 0.0659, 0.7901, 0]], "relaxed_in": "r²SCAN", "starting_structure": "a calculated one from the Open Quantum Materials Database"}, "values": {"mean_charges_e": {"Cs": 0.82, "Os": 1.54, "O": -1.2}, "mean_basin_volumes_Å3": {"Cs": 34.1, "Os": 22.3, "O": 15.9}}, "ground_state": {"method": "r²SCAN", "program": "our DFT code", "energy_above_hull_meV_per_atom": 0, "magnetic_order": "antiferromagnetic"}, "notes_on_the_results": {"notes": ["The remaining notes are on the crystal's structure and ground state.", "Without a U, the gap in r²SCAN of a compound with moments on an open d shell can be several times too narrow."]}, "run_times": {"this_property": ["Our DFT code, r²SCAN single point with Bader charges (18 atoms, 128 k-points, spin-polarised): 55 s on 16 vCPUs (Intel Xeon)."]}}